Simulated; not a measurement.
{"formula": "Ga4SnS7", "space_group": "Pmn2_1", "property": "elastic stiffness", "method": {"name": "r²SCAN, from the stresses under strains of about 1% with the atoms relaxed, at 0 K", "program": "dft", "known_error": "In our tests of r²SCAN on semiconductors and insulators without moments, the bulk modulus was typically 6% from the measured one (167 crystals), and the shear modulus 4%, mostly too high (57)."}, "notes": ["The constants are the independent ones, in Voigt's notation, with x along a and y in the plane of a and b.", "The first three moduli are a polycrystal's, as Hill's means of Reuss's and Voigt's bounds, and they give the sound speeds and the Debye temperature. The hydrostatic bulk modulus is a single crystal's, in the limit of zero pressure. The minimum conductivity is Cahill's estimate of what vibrations alone would carry in the same solid fully disordered, at high temperature, and isn't the crystal's.", "An elastically stable crystal can still have unstable vibrations.", "The values leave out spin–orbit coupling.", "The remaining notes are on the crystal's structure and ground state.", "The gap in r²SCAN is typically 20 to 30% too narrow, by our tests."], "caution": "The crystal's structure or ground state is in some doubt; see the notes after the results.", "values": {"bulk_modulus_GPa": 26.6, "shear_modulus_GPa": 19.8, "young_modulus_GPa": 47.7, "poisson_ratio": 0.2, "elastically_stable": true, "elastic_constants_GPa": {"C11": 55.4, "C12": 16.9, "C13": 8.0, "C22": 50.6, "C23": 5.0, "C33": 74.6, "C44": 15.7, "C55": 20.7, "C66": 16.2}, "density_g_per_cm3": 3.62, "hydrostatic_bulk_modulus_GPa": 26.5, "bulk_modulus_bounds_GPa": [26.5, 26.7], "shear_modulus_bounds_GPa": [19.1, 20.6], "universal_anisotropy_index": 0.39, "bulk_over_shear_modulus": 1.34, "young_moduli_along_x_y_z_GPa": [49.2, 45.4, 73.3], "linear_compressibilities_along_x_y_z_per_TPa": [12.0, 14.7, 11.1], "longitudinal_sound_speed_km_per_s": 3.83, "transverse_sound_speed_km_per_s": 2.34, "mean_sound_speed_km_per_s": 2.59, "debye_temperature_K": 268, "minimum_lattice_thermal_conductivity_W_per_m_K": 0.57}, "measured": ["Measured on Ga4SnS7 (monoclinic, Pc): density 3.757 g/cm³ (calculated from X-ray cell)."], "structure": {"cell": {"a": 14.922, "b": 6.37, "c": 6.007}, "sites": [["Ga", "4b", 0.1233, 0.1581, 0], ["Ga", "4b", 0.2464, 0.6798, 0.007], ["Sn", "2a", 0, 0.4801, 0.5355], ["S", "2a", 0, 0.3497, 0.1034], ["S", "4b", 0.1194, 0.1796, 0.6155], ["S", "4b", 0.121, 0.8293, 0.121], ["S", "4b", 0.2491, 0.6681, 0.6195]], "relaxed_in": "r²SCAN", "starting_structure": "a calculated one from the Alexandria database"}, "ground_state": {"method": "r²SCAN", "program": "dft", "energy_above_hull_meV_per_atom": 11, "magnetic_order": "none"}, "notes_on_the_results": {"notes": ["The remaining notes are on the crystal's structure and ground state.", "The crystal lies 11 meV per atom above another structure of this formula, a measured one (COD 4001920) in space group Pc."]}, "run_times": {"this_property": ["r²SCAN relaxation in a fixed cell for the elastic constants, 7 runs (24 atoms, 32 k-points): from 21 s (4 steps) to 58 s (5 steps) on 16 vCPUs, summing to 3.9 min."]}}